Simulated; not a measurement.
{"formula": "BaLaCuTe3", "space_group": "Cmcm", "property": "Bader charges", "method": {"name": "r²SCAN+rVV10, with Bader's analysis of the density", "program": "our DFT code", "known_error": "In our tests on over 100 crystals, our DFT code's and VASP's mean charges of an element differed by 0.01 e in the median, and by about 0.3 e at most, in perchlorates, where our DFT code's match a calculation with all the electrons."}, "notes": ["A Bader charge is not an oxidation state: in a salt it's usually smaller, and in an alloy it also counts how the atoms share the space.", "Our own script averages the atoms' charges, and gives any maximum of the density on a bond between two like atoms of a non-metal or metalloid to those atoms.", "The values leave out spin–orbit coupling.", "The remaining notes are on the crystal's structure and ground state.", "A measured crystal that otherwise matches it is reported with a distortion to a lower symmetry, which the calculated one lacks.", "r²SCAN+rVV10 puts Cu's and Ag's filled d levels too high, so such a compound's gap is typically 0.6 to 1.1 eV too narrow, and can close.", "With spin–orbit coupling a gap in r²SCAN+rVV10 is usually too narrow, so it needn't be nearer the real one than the gap without."], "structure": {"cell": {"a": 4.524, "b": 14.792, "c": 11.868}, "sites": [["Ba", "4c", 0, 0.2527, 0.25], ["La", "4a", 0, 0, 0], ["Cu", "4c", 0, 0.5336, 0.25], ["Te", "4c", 0, 0.9303, 0.25], ["Te", "8f", 0, 0.3582, 0.5721]], "relaxed_in": "r²SCAN+rVV10", "starting_structure": "a calculated one from the Open Quantum Materials Database"}, "values": {"mean_charges_e": {"Ba": 1.42, "La": 1.72, "Cu": 0.15, "Te": -1.1}, "mean_basin_volumes_Å3": {"Ba": 28.7, "La": 22.8, "Cu": 17.1, "Te": 43.3}}, "ground_state": {"method": "r²SCAN+rVV10", "program": "our DFT code", "energy_above_hull_meV_per_atom": 0, "magnetic_order": "none"}, "run_times": {"this_property": ["Our DFT code, r²SCAN+rVV10 single point with Bader charges (12 atoms, 96 k-points): 54 s on 4 vCPUs (AMD EPYC)."]}}